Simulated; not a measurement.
{"material": "amorphous Ti₁O₁.₇₁N₀.₁₉ on InGaP₂", "family": "amorphous insulators on silicon, germanium and other cubic channels", "design": {"channel": "InGaP2", "host": "Ti", "guest": "Ti", "share": 0.5, "nitrogen": 0.1}, "what": "one periodic stack of amorphous Ti₁O₁.₇₁N₀.₁₉ and InGaP₂(001), with two interfaces", "formula": "Ga24In24Ti46N10O89P40", "method": "A stack is periodic, with two abrupt interfaces on InGaP₂(001), and has no native oxide, interlayer, hydrogen or fixed charge. Both of the channel's faces end in Ga and In. The insulator has just enough extra anions to take the electrons of the faces' cut bonds. The channel is an unstrained, ordered cell of eight atoms, and not a random alloy. The insulator was melted and quenched between the faces by the learned potential PET-MAD, with every mass set to 25 u, under restraints that keep the channel whole, its back bonds free of anions, the anions apart and the film unpolarised. Then r²SCAN relaxed it for up to about eight steps at one k-point, with the channel's inner planes held, and lined up the two sides by the potentials at their atoms. The insulator's edges are medians over 6 cells of the glass alone, which PET-MAD quenched and r²SCAN relaxed. They are from PBE0 with 1/ε∞ of exact exchange, in one snapshot of PET-MAD's zero-point and 300 K vibrations. The channel's edges are HSE06's at r²SCAN's lattice, with the valence edge raised as spin–orbit coupling raises r²SCAN's. The code is our DFT code, but for the channel's lattice and spin–orbit shift and the glass's ε∞, which are VASP's.", "check_against_measurements": {"summary": "This method failed its check, against internal photoemission from one group on 12 channels and photoemission from seven groups on silicon. Between channels, a change in the insulator's conduction edge over the channel's valence edge was 0.68 eV off (root mean square), where 0.5 was allowed and predicting no change gives 0.70. A change of insulator was 0.69 eV off for electrons, against 0.64, and 0.87 for holes, against 0.92. Without silica, both were about twice as far off as predicting no change. Against internal photoemission, the conduction edges of insulators other than silica lay 0.5 eV too low on silicon, on average, and 0.5 eV too high on germanium. Barriers for holes were 0.7 eV too high on average, and Al₂O₃'s and HfO₂'s on silicon 0.9 to 2.3 eV too high. Nine of the alloy channels weren't compared, SiGe among them. The channel's gap, which the barrier for electrons subtracts, is unchecked, as are the density, the permittivity and the bonds.", "properties": {}}, "caveats": ["The potential feels no long-range field, and it sets where the ions near the interface end up, and so the interface's dipole. Melting eight pairs again in r²SCAN moved their mean barriers by up to 0.7 eV, and the standard errors leave that out.", "A stack has a gap if r²SCAN gives it over 0.3 eV at its one k-point. The others are averaged in, and the mean is unsound if they are the majority.", "By our own rule, a cell is partly crystallised if its cations' strongest Bragg peak is over half a perfect crystal's. Glassy ones have 0.15 to 0.4 of it, and some lie between.", "The hybrid's gaps of these glasses can miss those of real films by about 2 eV either way. Silica's is 9.9 eV against a measured 8.9 (Afanas'ev and Stesmans, 2000)."], "this_stack": {"electron_barrier_ev": 0.295, "hole_barrier_ev": 1.874, "r2scan_gap_at_one_k_point_ev": 1.495}, "mean_of_all_stacks": {"electron_barrier_ev": 0.315, "hole_barrier_ev": 1.855, "percent_with_a_gap": 100.0}, "partly_crystallised": false, "strongest_bragg_peak_of_the_cations": 0.244, "mean_atom_of_the_channel_faces": {"bonds_to_insulator_anions": 2.188, "bonds_to_insulator_cations": 0.188, "bonds_along_the_face": 0.0, "share_with_under_four_bonds": 0.0}, "largest_force_left_ev_angstrom": 0.069, "quench_ps": 14.4, "structure_from_learned_potential": {"lattice_angstrom": [[11.355, 0.0, 0.0], [0.0, 11.355, 0.0], [0.0, 0.0, 31.064]], "sites_fractional": [["Ga", 0.9744, 0.9876, 0.4497], ["In", 0.2841, 0.2757, 0.4562], ["Ga", 0.0081, 0.4937, 0.4641], ["In", 0.2667, 0.7779, 0.4574], ["Ga", 0.4945, 0.9884, 0.4536], ["In", 0.7242, 0.229, 0.4764], ["Ga", 0.4934, 0.5034, 0.4513], ["In", 0.773, 0.7634, 0.4583], ["P", 0.1164, 0.3709, 0.4145], ["P", 0.3962, 0.1336, 0.4092], ["P", 0.1082, 0.8702, 0.4086], ["P", 0.3819, 0.637, 0.4083], ["P", 0.6173, 0.3673, 0.4157], ["P", 0.8709, 0.1397, 0.4154], ["P", 0.6153, 0.8649, 0.4099], ["P", 0.8923, 0.6182, 0.4157], ["Ga", 0.9968, 0.2493, 0.3677], ["In", 0.25, 0.0033, 0.3669], ["Ga", 0.9987, 0.7444, 0.3652], ["In", 0.2462, 0.5004, 0.3666], ["Ga", 0.5068, 0.2557, 0.3645], ["In", 0.7488, 0.0034, 0.3673], ["Ga", 0.5013, 0.7504, 0.3632], ["In", 0.7494, 0.4973, 0.3688], ["P", 0.1144, 0.125, 0.3198], ["P", 0.3856, 0.375, 0.3198], ["P", 0.1144, 0.625, 0.3198], ["P", 0.3856, 0.875, 0.3198], ["P", 0.6144, 0.125, 0.3198], ["P", 0.8856, 0.375, 0.3198], ["P", 0.6144, 0.625, 0.3198], ["P", 0.8856, 0.875, 0.3198], ["Ga", 0.0, 0.0, 0.2741], ["In", 0.25, 0.25, 0.2741], ["Ga", 0.0, 0.5, 0.2741], ["In", 0.25, 0.75, 0.2741], ["Ga", 0.5, 0.0, 0.2741], ["In", 0.75, 0.25, 0.2741], ["Ga", 0.5, 0.5, 0.2741], ["In", 0.75, 0.75, 0.2741], ["P", 0.1144, 0.375, 0.2285], ["P", 0.3856, 0.125, 0.2285], ["P", 0.1144, 0.875, 0.2285], ["P", 0.3856, 0.625, 0.2285], ["P", 0.6144, 0.375, 0.2285], ["P", 0.8856, 0.125, 0.2285], ["P", 0.6144, 0.875, 0.2285], ["P", 0.8856, 0.625, 0.2285], ["Ga", 0.0, 0.25, 0.1828], ["In", 0.25, 0.0, 0.1828], ["Ga", 0.0, 0.75, 0.1828], ["In", 0.25, 0.5, 0.1828], ["Ga", 0.5, 0.25, 0.1828], ["In", 0.75, 0.0, 0.1828], ["Ga", 0.5, 0.75, 0.1828], ["In", 0.75, 0.5, 0.1828], ["P", 0.1144, 0.125, 0.1371], ["P", 0.3856, 0.375, 0.1371], ["P", 0.1144, 0.625, 0.1371], ["P", 0.3856, 0.875, 0.1371], ["P", 0.6144, 0.125, 0.1371], ["P", 0.8856, 0.375, 0.1371], ["P", 0.6144, 0.625, 0.1371], ["P", 0.8856, 0.875, 0.1371], ["Ga", 0.0012, 0.9953, 0.0911], ["In", 0.255, 0.2471, 0.0913], ["Ga", 0.9998, 0.4954, 0.092], ["In", 0.2545, 0.7487, 0.0912], ["Ga", 0.5032, 0.9978, 0.0924], ["In", 0.7522, 0.2473, 0.089], ["Ga", 0.5012, 0.4964, 0.0908], ["In", 0.7549, 0.7469, 0.0903], ["P", 0.1109, 0.3661, 0.047], ["P", 0.3923, 0.1205, 0.0459], ["P", 0.119, 0.8705, 0.0446], ["P", 0.3889, 0.6227, 0.0441], ["P", 0.6098, 0.3682, 0.0418], ["P", 0.8811, 0.1079, 0.0444], ["P", 0.6151, 0.8739, 0.0486], ["P", 0.8859, 0.6114, 0.0443], ["Ga", 0.0025, 0.2296, 0.0029], ["In", 0.2384, 0.0188, 0.0021], ["Ga", 0.0148, 0.7284, 0.0025], ["In", 0.2342, 0.5084, 0.006], ["Ga", 0.5217, 0.2155, 0.9955], ["In", 0.7399, 0.987, 0.9956], ["Ga", 0.504, 0.7523, 0.9996], ["In", 0.711, 0.5267, 0.9996], ["Ti", 0.6521, 0.9593, 0.5285], ["O", 0.5874, 0.3214, 0.515], ["O", 0.7745, 0.4135, 0.7468], ["O", 0.9122, 0.3186, 0.9651], ["O", 0.9401, 0.7739, 0.7585], ["O", 0.3828, 0.3701, 0.7905], ["O", 0.2616, 0.5874, 0.8777], ["Ti", 0.0559, 0.3954, 0.8008], ["O", 0.5708, 0.3719, 0.6893], ["Ti", 0.2299, 0.2469, 0.5706], ["O", 0.5657, 0.031, 0.5678], ["O", 0.7416, 0.443, 0.5804], ["O", 0.9155, 0.3126, 0.8171], ["O", 0.3644, 0.6646, 0.5151], ["Ti", 0.8033, 0.5512, 0.6192], ["Ti", 0.9261, 0.393, 0.7086], ["Ti", 0.882, 0.8362, 0.911], ["O", 0.0778, 0.7026, 0.6937], ["O", 0.4536, 0.4336, 0.8797], ["N", 0.074, 0.2936, 0.5888], ["Ti", 0.0227, 0.2366, 0.6441], ["N", 0.6312, 0.1181, 0.967], ["O", 0.8103, 0.7077, 0.6043], ["O", 0.9527, 0.505, 0.5977], ["N", 0.9451, 0.4084, 0.5099], ["O", 0.3503, 0.2873, 0.7086], ["Ti", 0.3324, 0.4739, 0.8328], ["O", 0.0117, 0.9596, 0.8978], ["Ti", 0.2257, 0.644, 0.6916], ["O", 0.2115, 0.9049, 0.6429], ["N", 0.1603, 0.0702, 0.8501], ["O", 0.4138, 0.6103, 0.8177], ["Ti", 0.3455, 0.3516, 0.9148], ["O", 0.1591, 0.6138, 0.5677], ["Ti", 0.0894, 0.1406, 0.7299], ["O", 0.038, 0.3921, 0.6643], ["O", 0.2703, 0.0338, 0.9336], ["O", 0.9268, 0.8159, 0.9654], ["Ti", 0.4511, 0.3084, 0.6515], ["Ti", 0.4896, 0.6075, 0.6311], ["O", 0.0493, 0.2207, 0.9009], ["O", 0.8647, 0.2504, 0.6288], ["O", 0.5266, 0.0018, 0.8911], ["O", 0.2446, 0.4469, 0.9433], ["O", 0.0199, 0.8394, 0.5788], ["O", 0.6973, 0.2946, 0.8243], ["O", 0.5188, 0.8684, 0.5071], ["O", 0.5622, 0.7047, 0.8653], ["O", 0.7058, 0.7823, 0.5262], ["Ti", 0.8057, 0.1641, 0.8321], ["Ti", 0.1279, 0.5722, 0.913], ["O", 0.9075, 0.839, 0.8446], ["O", 0.1474, 0.1656, 0.6785], ["O", 0.0085, 0.4605, 0.7504], ["Ti", 0.8528, 0.7332, 0.8034], ["O", 0.6399, 0.4857, 0.9297], ["O", 0.5257, 0.6682, 0.5797], ["O", 0.5822, 0.573, 0.747], ["O", 0.5563, 0.2431, 0.6088], ["N", 0.2553, 0.7998, 0.7265], ["Ti", 0.2196, 0.0204, 0.5099], ["O", 0.4398, 0.4585, 0.6267], ["Ti", 0.6507, 0.3083, 0.5652], ["O", 0.954, 0.2305, 0.7141], ["O", 0.4718, 0.9281, 0.6396], ["O", 0.139, 0.598, 0.4864], ["Ti", 0.3974, 0.9403, 0.92], ["O", 0.1195, 0.6279, 0.9736], ["Ti", 0.9082, 0.3576, 0.561], ["Ti", 0.1139, 0.0804, 0.9107], ["Ti", 0.9265, 0.3203, 0.9081], ["Ti", 0.7891, 0.4227, 0.8058], ["Ti", 0.1007, 0.9604, 0.6062], ["O", 0.7674, 0.9474, 0.9259], ["N", 0.7877, 0.2156, 0.5501], ["O", 0.6461, 0.5039, 0.8283], ["Ti", 0.5154, 0.0409, 0.8211], ["O", 0.7884, 0.6884, 0.9015], ["O", 0.4303, 0.9101, 0.8022], ["O", 0.2648, 0.0882, 0.7634], ["O", 0.9322, 0.7, 0.5229], ["O", 0.1382, 0.8858, 0.7926], ["O", 0.2437, 0.4146, 0.5594], ["Ti", 0.1194, 0.474, 0.6042], ["N", 0.0238, 0.4583, 0.8931], ["O", 0.2039, 0.5393, 0.6443], ["O", 0.7975, 0.9608, 0.5656], ["O", 0.3346, 0.9577, 0.4718], ["N", 0.1475, 0.2736, 0.7754], ["O", 0.0925, 0.0589, 0.4831], ["O", 0.1007, 0.123, 0.9751], ["Ti", 0.8252, 0.1079, 0.6005], ["Ti", 0.8466, 0.8004, 0.5594], ["Ti", 0.084, 0.726, 0.537], ["O", 0.1886, 0.4861, 0.8066], ["O", 0.8016, 0.4227, 0.883], ["O", 0.5974, 0.2451, 0.8975], ["Ti", 0.5798, 0.6314, 0.8037], ["O", 0.3552, 0.441, 0.4808], ["O", 0.0172, 0.6825, 0.8972], ["Ti", 0.6625, 0.0916, 0.9098], ["O", 0.3357, 0.8321, 0.8847], ["O", 0.4002, 0.1359, 0.8381], ["O", 0.5831, 0.6063, 0.4848], ["O", 0.4114, 0.2707, 0.9568], ["Ti", 0.2657, 0.5386, 0.5188], ["O", 0.5239, 0.1186, 0.7671], ["O", 0.2652, 0.5268, 0.7272], ["O", 0.3913, 0.9697, 0.7167], ["O", 0.9811, 0.0618, 0.6212], ["O", 0.2609, 0.3116, 0.8647], ["O", 0.6957, 0.7416, 0.7941], ["O", 0.6809, 0.0617, 0.8353], ["O", 0.1785, 0.8434, 0.5154], ["N", 0.646, 0.6912, 0.9776], ["Ti", 0.6252, 0.3859, 0.8786], ["O", 0.0511, 0.9842, 0.7215], ["Ti", 0.4142, 0.1305, 0.7274], ["O", 0.7108, 0.0595, 0.6376], ["Ti", 0.4007, 0.6873, 0.8793], ["O", 0.3763, 0.7031, 0.6611], ["Ti", 0.0772, 0.8283, 0.7335], ["O", 0.6281, 0.0616, 0.4829], ["O", 0.2789, 0.1849, 0.5154], ["O", 0.321, 0.2468, 0.6161], ["Ti", 0.66, 0.4885, 0.7063], ["Ti", 0.2489, 0.181, 0.8232], ["O", 0.8198, 0.1761, 0.8894], ["O", 0.4867, 0.1446, 0.6742], ["Ti", 0.5557, 0.0633, 0.6265], ["Ti", 0.0315, 0.9621, 0.8328], ["O", 0.9328, 0.0678, 0.8101], ["Ti", 0.5289, 0.711, 0.5232], ["Ti", 0.2736, 0.3793, 0.7488], ["Ti", 0.626, 0.6459, 0.9208], ["O", 0.4243, 0.8762, 0.9719], ["O", 0.636, 0.587, 0.6543], ["O", 0.8225, 0.4924, 0.6747], ["O", 0.1866, 0.0536, 0.5705], ["Ti", 0.8982, 0.5681, 0.8783], ["N", 0.8852, 0.5704, 0.8189], ["O", 0.8657, 0.9079, 0.4816], ["Ti", 0.3489, 0.8687, 0.6712], ["Ti", 0.2976, 0.9157, 0.7683], ["O", 0.4512, 0.6554, 0.9323]]}, "structure_after_r2scan": {"lattice_angstrom": [[11.355, 0.0, 0.0], [0.0, 11.355, 0.0], [0.0, 0.0, 31.064]], "sites_fractional": [["Ga", 0.9733, 0.9879, 0.4498], ["In", 0.2857, 0.2785, 0.456], ["Ga", 0.0098, 0.4975, 0.463], ["In", 0.2645, 0.7789, 0.4568], ["Ga", 0.4936, 0.9896, 0.4534], ["In", 0.7234, 0.2292, 0.475], ["Ga", 0.4933, 0.5062, 0.4507], ["In", 0.7709, 0.7642, 0.4583], ["P", 0.1166, 0.3709, 0.4145], ["P", 0.3967, 0.1363, 0.409], ["P", 0.1067, 0.8709, 0.4085], ["P", 0.3816, 0.6392, 0.4081], ["P", 0.617, 0.3682, 0.4155], ["P", 0.8717, 0.1412, 0.4153], ["P", 0.6142, 0.865, 0.4101], ["P", 0.8917, 0.6206, 0.4155], ["Ga", 0.9976, 0.2498, 0.3674], ["In", 0.2502, 0.004, 0.3673], ["Ga", 0.9983, 0.7448, 0.3649], ["In", 0.2466, 0.5004, 0.3667], ["Ga", 0.5074, 0.2566, 0.3641], ["In", 0.7488, 0.0034, 0.3676], ["Ga", 0.5018, 0.7509, 0.3629], ["In", 0.7498, 0.498, 0.3687], ["P", 0.1144, 0.125, 0.3198], ["P", 0.3856, 0.375, 0.3198], ["P", 0.1144, 0.625, 0.3198], ["P", 0.3856, 0.875, 0.3198], ["P", 0.6144, 0.125, 0.3198], ["P", 0.8856, 0.375, 0.3198], ["P", 0.6144, 0.625, 0.3198], ["P", 0.8856, 0.875, 0.3198], ["Ga", 0.0, 0.0, 0.2741], ["In", 0.25, 0.25, 0.2741], ["Ga", 0.0, 0.5, 0.2741], ["In", 0.25, 0.75, 0.2741], ["Ga", 0.5, 0.0, 0.2741], ["In", 0.75, 0.25, 0.2741], ["Ga", 0.5, 0.5, 0.2741], ["In", 0.75, 0.75, 0.2741], ["P", 0.1144, 0.375, 0.2285], ["P", 0.3856, 0.125, 0.2285], ["P", 0.1144, 0.875, 0.2285], ["P", 0.3856, 0.625, 0.2285], ["P", 0.6144, 0.375, 0.2285], ["P", 0.8856, 0.125, 0.2285], ["P", 0.6144, 0.875, 0.2285], ["P", 0.8856, 0.625, 0.2285], ["Ga", 0.0, 0.25, 0.1828], ["In", 0.25, 0.0, 0.1828], ["Ga", 0.0, 0.75, 0.1828], ["In", 0.25, 0.5, 0.1828], ["Ga", 0.5, 0.25, 0.1828], ["In", 0.75, 0.0, 0.1828], ["Ga", 0.5, 0.75, 0.1828], ["In", 0.75, 0.5, 0.1828], ["P", 0.1144, 0.125, 0.1371], ["P", 0.3856, 0.375, 0.1371], ["P", 0.1144, 0.625, 0.1371], ["P", 0.3856, 0.875, 0.1371], ["P", 0.6144, 0.125, 0.1371], ["P", 0.8856, 0.375, 0.1371], ["P", 0.6144, 0.625, 0.1371], ["P", 0.8856, 0.875, 0.1371], ["Ga", 0.001, 0.996, 0.0913], ["In", 0.2544, 0.2479, 0.0913], ["Ga", 0.9998, 0.4956, 0.0915], ["In", 0.2541, 0.7485, 0.0914], ["Ga", 0.5021, 0.9993, 0.0929], ["In", 0.7504, 0.2492, 0.0888], ["Ga", 0.5012, 0.4965, 0.0904], ["In", 0.7567, 0.7447, 0.0905], ["P", 0.1131, 0.3689, 0.0461], ["P", 0.3922, 0.1211, 0.0458], ["P", 0.1187, 0.8721, 0.0449], ["P", 0.3923, 0.6268, 0.0441], ["P", 0.6092, 0.3703, 0.0405], ["P", 0.8813, 0.1102, 0.0445], ["P", 0.6211, 0.8799, 0.0495], ["P", 0.8854, 0.6109, 0.0428], ["Ga", 0.0018, 0.2335, 0.0031], ["In", 0.2363, 0.0212, 0.0024], ["Ga", 0.0149, 0.7318, 0.0025], ["In", 0.2377, 0.5126, 0.0056], ["Ga", 0.5197, 0.2169, 0.995], ["In", 0.7437, 0.9907, 0.9947], ["Ga", 0.5099, 0.7626, 0.0025], ["In", 0.7104, 0.5292, 0.9975], ["Ti", 0.6537, 0.9612, 0.5278], ["O", 0.59, 0.3218, 0.5142], ["O", 0.7804, 0.4206, 0.7468], ["O", 0.9074, 0.3213, 0.9662], ["O", 0.9413, 0.7799, 0.7581], ["O", 0.3838, 0.3723, 0.7899], ["O", 0.2606, 0.5921, 0.8747], ["Ti", 0.0577, 0.3991, 0.7971], ["O", 0.5732, 0.3758, 0.6894], ["Ti", 0.2324, 0.2518, 0.57], ["O", 0.5717, 0.0386, 0.5672], ["O", 0.743, 0.4421, 0.5793], ["O", 0.9192, 0.3193, 0.8164], ["O", 0.3642, 0.6682, 0.5145], ["Ti", 0.8027, 0.551, 0.6179], ["Ti", 0.927, 0.3939, 0.7073], ["Ti", 0.8839, 0.84, 0.9106], ["O", 0.0808, 0.7085, 0.6937], ["O", 0.4552, 0.4343, 0.8775], ["N", 0.0746, 0.2949, 0.5876], ["Ti", 0.0241, 0.2382, 0.6429], ["N", 0.6284, 0.1183, 0.9665], ["O", 0.8106, 0.7075, 0.6035], ["O", 0.9527, 0.5058, 0.5963], ["N", 0.9451, 0.4113, 0.5087], ["O", 0.352, 0.2912, 0.7075], ["Ti", 0.334, 0.4801, 0.8323], ["O", 0.0141, 0.9643, 0.8981], ["Ti", 0.2293, 0.6507, 0.6916], ["O", 0.2141, 0.9068, 0.643], ["N", 0.1617, 0.0773, 0.8505], ["O", 0.4161, 0.6131, 0.8159], ["Ti", 0.3472, 0.3557, 0.914], ["O", 0.1595, 0.6152, 0.5668], ["Ti", 0.094, 0.143, 0.7289], ["O", 0.0394, 0.3943, 0.6623], ["O", 0.2704, 0.0373, 0.9342], ["O", 0.9254, 0.8185, 0.9653], ["Ti", 0.4517, 0.3111, 0.6522], ["Ti", 0.4917, 0.6101, 0.6313], ["O", 0.0495, 0.2269, 0.9021], ["O", 0.8663, 0.2512, 0.6282], ["O", 0.528, 0.0053, 0.8897], ["O", 0.2522, 0.4566, 0.9423], ["O", 0.0209, 0.8397, 0.5791], ["O", 0.7002, 0.3024, 0.8248], ["O", 0.5198, 0.8712, 0.5076], ["O", 0.5616, 0.7146, 0.8631], ["O", 0.7058, 0.7825, 0.5264], ["Ti", 0.8074, 0.1697, 0.8323], ["Ti", 0.1302, 0.5818, 0.9137], ["O", 0.9102, 0.8442, 0.8444], ["O", 0.1486, 0.1673, 0.6771], ["O", 0.0148, 0.4662, 0.7467], ["Ti", 0.8569, 0.7383, 0.8034], ["O", 0.6419, 0.4892, 0.9283], ["O", 0.5272, 0.6681, 0.5794], ["O", 0.5868, 0.5798, 0.746], ["O", 0.5591, 0.2456, 0.6088], ["N", 0.2595, 0.8027, 0.7271], ["Ti", 0.2196, 0.0227, 0.5094], ["O", 0.4404, 0.4618, 0.6272], ["Ti", 0.6534, 0.3069, 0.5645], ["O", 0.9567, 0.2329, 0.7133], ["O", 0.4722, 0.9349, 0.6384], ["O", 0.1406, 0.6006, 0.4852], ["Ti", 0.3991, 0.9458, 0.9201], ["O", 0.1227, 0.6341, 0.9737], ["Ti", 0.9112, 0.3589, 0.5595], ["Ti", 0.1145, 0.0859, 0.9118], ["Ti", 0.9276, 0.3266, 0.9095], ["Ti", 0.794, 0.4315, 0.8066], ["Ti", 0.1027, 0.9609, 0.6061], ["O", 0.7698, 0.9525, 0.9247], ["N", 0.7909, 0.2153, 0.5496], ["O", 0.6487, 0.5117, 0.828], ["Ti", 0.5158, 0.0444, 0.8217], ["O", 0.7894, 0.6927, 0.9006], ["O", 0.4327, 0.9132, 0.8019], ["O", 0.2654, 0.093, 0.7626], ["O", 0.9324, 0.7033, 0.5219], ["O", 0.1409, 0.8921, 0.7925], ["O", 0.2436, 0.4171, 0.5589], ["Ti", 0.1194, 0.477, 0.6045], ["N", 0.0241, 0.4665, 0.8981], ["O", 0.2034, 0.5463, 0.6437], ["O", 0.7989, 0.9617, 0.5652], ["O", 0.3343, 0.9592, 0.4717], ["N", 0.1504, 0.2766, 0.7735], ["O", 0.0917, 0.0598, 0.4829], ["O", 0.0985, 0.1254, 0.9752], ["Ti", 0.8269, 0.1086, 0.5998], ["Ti", 0.8464, 0.8016, 0.5589], ["Ti", 0.0838, 0.7288, 0.5368], ["O", 0.1903, 0.4881, 0.8042], ["O", 0.8062, 0.4285, 0.8816], ["O", 0.5997, 0.249, 0.8973], ["Ti", 0.5833, 0.6389, 0.8031], ["O", 0.3555, 0.4437, 0.4806], ["O", 0.0193, 0.6908, 0.897], ["Ti", 0.6632, 0.0955, 0.9097], ["O", 0.3347, 0.839, 0.8849], ["O", 0.4003, 0.1391, 0.8383], ["O", 0.583, 0.6095, 0.4842], ["O", 0.4089, 0.2707, 0.9557], ["Ti", 0.2657, 0.5418, 0.5183], ["O", 0.5237, 0.1226, 0.7672], ["O", 0.2725, 0.5323, 0.7262], ["O", 0.3932, 0.9745, 0.7163], ["O", 0.9834, 0.0637, 0.6199], ["O", 0.2599, 0.3178, 0.8639], ["O", 0.7007, 0.7471, 0.7934], ["O", 0.6817, 0.0695, 0.8344], ["O", 0.1779, 0.8447, 0.5148], ["N", 0.6413, 0.6938, 0.9756], ["Ti", 0.6276, 0.3892, 0.8775], ["O", 0.055, 0.9866, 0.7203], ["Ti", 0.4155, 0.1355, 0.7274], ["O", 0.7138, 0.0611, 0.6377], ["Ti", 0.4, 0.6948, 0.8765], ["O", 0.3798, 0.7079, 0.6609], ["Ti", 0.0803, 0.8321, 0.7338], ["O", 0.6288, 0.0628, 0.482], ["O", 0.2782, 0.1873, 0.515], ["O", 0.3238, 0.2504, 0.6156], ["Ti", 0.6635, 0.4918, 0.7064], ["Ti", 0.2505, 0.1876, 0.8233], ["O", 0.8211, 0.1806, 0.8893], ["O", 0.4907, 0.1489, 0.6744], ["Ti", 0.5597, 0.0695, 0.6261], ["Ti", 0.0349, 0.9684, 0.8333], ["O", 0.9354, 0.0733, 0.8107], ["Ti", 0.5285, 0.7129, 0.5229], ["Ti", 0.2763, 0.3849, 0.7483], ["Ti", 0.621, 0.6494, 0.9194], ["O", 0.4282, 0.8767, 0.9707], ["O", 0.6386, 0.5878, 0.6536], ["O", 0.8237, 0.4915, 0.6732], ["O", 0.1877, 0.0519, 0.5701], ["Ti", 0.9001, 0.5754, 0.8796], ["N", 0.8921, 0.5753, 0.8192], ["O", 0.8616, 0.9107, 0.4812], ["Ti", 0.3531, 0.8736, 0.6705], ["Ti", 0.3001, 0.9208, 0.7677], ["O", 0.4492, 0.6518, 0.9279]]}, "definitions": "The barrier for holes is the channel's valence edge less the insulator's, and that for electrons is the insulator's conduction edge less the channel's. By our own rule, the glass's valence edge passes over one filled level for every 20 anions, which in oxides usually puts it 0.2 to 0.7 eV under the highest, and with nitrogen can put it further. Its conduction edge passes over up to as many empty levels that are spread over fewer than ten atoms.", "run_times": ["r²SCAN and HSE06 on the channel's crystal in our DFT code (8 atoms): 85 s on 16 vCPUs (Intel Xeon).", "melt, quench and vibrations of the glass with PET-MAD, 6 runs (105 atoms): 2,280 to 2,873 s each on 4 vCPUs (AMD EPYC).", "r²SCAN relaxation of the glass in our DFT code, 6 runs (105 atoms): 161 to 489 s each on 16 vCPUs (AMD EPYC).", "levels of the glass in our DFT code, once with HSE06 and twice with dielectric-dependent PBE0, 6 runs (105 atoms): 326 to 529 s each on 16 vCPUs (AMD EPYC, Intel Xeon).", "melt and quench of the insulator on the channel with PET-MAD, 10 runs (233 atoms): 961 to 1,650 s each on 16 vCPUs (AMD EPYC).", "r²SCAN relaxation of the stack in our DFT code, 10 runs (233 atoms): 138 to 471 s each on 16 vCPUs (AMD EPYC, Intel Xeon)."]}